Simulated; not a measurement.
{"formula": "CsAcMo2O7", "space_group": "P4/mmm", "property": "band gap", "method": {"name": "HSE06, without phonons or spin–orbit coupling", "program": "dft", "known_error": "In our one test on a magnet of a 4d or 5d metal HSE06's gap was about 2 eV wider than the measured one, and in 44 magnetic insulators of 3d metals it missed by 0.7 eV on average."}, "notes": ["Whether the gap is direct is judged in the zone of the magnetic cell, which is twice as large as the crystal's primitive cell and folds its bands.", "Spin–orbit coupling, which is left out, may change this gap.", "An atomic sphere holds only a third to three quarters of a 4d or 5d ion's spin.", "The remaining notes are on the crystal's structure and ground state.", "The gap in r²SCAN+U may be too narrow, but a U on Mo or W can also open a gap in a crystal that is really a metal.", "r²SCAN+U can choose the wrong magnetic order, or give one to a crystal that really has none.", "A U can give moments to a compound with one d electron that really has none, as it does the metal SrVO₃, and VO₂, whose ions really pair."], "caution": "Some of these results are doubtful; see the notes after them.", "values": {"band_gap_eV": 1.8, "gap_type": "indirect", "least_direct_gap_eV": 1.98, "band_gap_with_spin_orbit_eV": null, "sizes_of_the_largest_moments_within_atomic_spheres_μB": {"Mo": 0.39}}, "structure": {"cell": {"a": 3.966, "c": 10.848}, "sites": [["Cs", "1a", 0, 0, 0], ["Ac", "1b", 0, 0, 0.5], ["Mo", "2h", 0.5, 0.5, 0.2995], ["O", "1d", 0.5, 0.5, 0.5], ["O", "2h", 0.5, 0.5, 0.1404], ["O", "4i", 0, 0.5, 0.3317]], "relaxed_in": "r²SCAN+U (U = 2.7 eV on Mo)", "starting_structure": "a calculated one from the Alexandria database"}, "ground_state": {"method": "r²SCAN+U", "program": "dft", "energy_above_hull_meV_per_atom": 0, "band_gap_eV": 1.51, "band_gap_with_spin_orbit_eV": 1.5, "magnetic_order": "antiferromagnetic"}, "notes_on_the_results": {"notes": ["HSE06 can hold up moments and open a false gap in a compound of a 4d or 5d metal that is really a metal, as many ruthenates and molybdates are.", "HSE06 with spin–orbit coupling isn't set up here for magnets. The change that the coupling makes in r²SCAN+U would leave a gap of 1.79 eV, but what it does to this partly filled shell there needn't hold in HSE06."]}, "run_times": {"this_property": ["HSE06 single point with band energies, 2 runs (22 atoms, 9 k-points, bands at 8 k-points, spin-polarised): 45 to 48 s each on 32 vCPUs (Intel Xeon).", "PBEsol+U single point, 2 runs (22 atoms, 9 k-points, spin-polarised): 11 to 12 s each on 4 vCPUs (Intel Xeon).", "PBEsol+U search for the lowest filling of the orbitals (22 atoms, 9 k-points, spin-polarised, light settings): 92 s on 4 vCPUs (Intel Xeon).", "Together these used 57 vCPU-minutes."]}}